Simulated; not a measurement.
{"formula": "Co14NiIr", "space_group": "P4/mmm", "property": "plasma frequency and Fermi velocity", "method": {"name": "r²SCAN", "program": "The DFT code and BoltzTraP2 26.3.1", "known_error": "In our tests on 28 metals, its plasma frequencies missed the measured ones by 13% in the median and were mostly too high, most of all in the magnets Fe and FeSn, at 1.7 and 2.6 times the measured."}, "notes": ["BoltzTraP2 interpolated the bands from 735 irreducible k-points. The sums over the Fermi surface are at 300 K, without spin–orbit coupling. The plasma frequency is Drude's, unscreened. All electrons are taken to have one mean free path λ, which isn't calculated. Correlations that make electrons heavier are left out.", "These are the figures of the magnetic order that is given, and can change much with that order.", "The remaining notes are on the crystal's structure and ground state.", "r²SCAN puts the magnetic metals Cr, Fe and Co too low in energy beside many of their compounds, so one that has been made can seem unstable, most of all where that element is among its competing phases.", "The magnetic orders were compared without spin–orbit coupling, which is strong on Ir, and can change which is lowest.", "r²SCAN can give a metal moments that are too large, or that the real one lacks, and can choose the wrong order."], "values": {"plasma_frequency_eV": 5.56, "rms_fermi_velocity_1e5_m_per_s": 4.19, "resistivity_times_mean_free_path_1e-16_ohm_m2": 9.0, "spin_polarisation_of_current_percent": 55}, "structure": {"cell": {"a": 5.011, "c": 7.089}, "sites": [["Co", "1a", 0, 0, 0], ["Co", "1c", 0.5, 0.5, 0], ["Co", "2e", 0, 0.5, 0.5], ["Co", "2f", 0, 0.5, 0], ["Co", "8r", 0.2464, 0.2464, 0.2447], ["Ni", "1b", 0, 0, 0.5], ["Ir", "1d", 0.5, 0.5, 0.5]], "relaxed_in": "r²SCAN", "starting_structure": "a calculated one from the Alexandria database"}, "ground_state": {"method": "r²SCAN", "program": "dft", "energy_above_hull_meV_per_atom": 16, "magnetic_order": "ferromagnetic"}, "notes_on_the_results": {"notes": ["The resistivity times λ is 9.10 × 10⁻¹⁶ Ω m² in the ab plane and 8.81 along c, with a harmonic mean of 9.00.", "The mean plasma frequency is 4.90 eV for the majority spin and 2.64 eV for the minority spin, which add in squares. In these sums the two spins have 0.15 and 0.60 states per eV and atom, with root-mean-square velocities of 8.32 and 2.22 × 10⁵ m/s. With one relaxation time, the current's spin polarisation is 55%, in favour of the majority spin."]}, "run_times": {"this_property": ["r²SCAN single point with band energies, 14 runs (16 atoms, 1,210 k-points, spin-polarised): from 42 s to 2.9 min (both of those: bands at 160 k-points) on 16 vCPUs, summing to 22 min.", "BoltzTraP2, band interpolation and Boltzmann transport, 4 runs (16 atoms, 29 bands): from 29 s (50 irreducible k-points) to 44 s (735 irreducible k-points) on 4 vCPUs (AMD EPYC), summing to 2.5 min.", "Together these used 6.1 vCPU-hours."]}}